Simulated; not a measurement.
{"formula": "Ag2InF5", "space_group": "Pnma", "property": "refractive index and optical absorption", "method": {"name": "r²SCAN by independent particles, moved to HSE06's gap, without excitons, local fields, phonons or spin–orbit coupling", "program": "dft", "known_error": "In our tests on 54 crystals with direct gaps over 1.2 eV, it missed the refractive index measured below the gap by 3% on average, while Abbe numbers were about a quarter too high, and absorption near the edge was often only half the measured."}, "notes": ["The onsets share the error of HSE06's gap. In our tests on 80 compounds of Cu or Ag, HSE06 missed the measured gap by 0.35 eV on average, and was usually too narrow.", "The remaining notes are on the crystal's structure and ground state.", "r²SCAN puts Cu's and Ag's filled d levels too high, so such a compound's gap is typically 1 to 2 eV too narrow, and can close."], "caution": "Some of these results are doubtful; see the notes after them.", "structure": {"cell": {"a": 10.078, "b": 6.843, "c": 6.192}, "sites": [["Ag", "8d", 0.1711, 0.006, 0.0437], ["In", "4c", 0.0043, 0.25, 0.5698], ["F", "4c", 0.0152, 0.25, 0.9131], ["F", "4c", 0.1736, 0.25, 0.3782], ["F", "4c", 0.3034, 0.25, 0.8304], ["F", "8d", 0.0764, 0.5403, 0.6564]], "relaxed_in": "r²SCAN", "starting_structure": "a calculated one from the Alexandria database"}, "values": {"refractive_index_at_long_wavelengths": 1.68, "electronic_permittivity": 2.81, "refractive_index_at_589_nm": 1.7, "refractive_index_at_589_nm_by_polarisation": {"along a": 1.69, "along b": 1.7, "along c": 1.7}, "birefringence_at_long_wavelengths": 0.009, "birefringence_at_589_nm": 0.01, "abbe_number": 39, "onset_of_direct_absorption_at_1_per_μm_eV": 3.77, "onset_above_band_gap_eV": 0.97, "onset_of_direct_absorption_at_10_per_μm_eV": 5.99, "direct_absorption_at_589_nm_per_μm": 0, "efficiency_of_an_ideal_solar_cell_0.5_μm_thick_by_direct_absorption_percent": 1.1}, "ground_state": {"method": "r²SCAN", "program": "dft", "energy_above_hull_meV_per_atom": 0, "magnetic_order": "none"}, "notes_on_the_results": {"notes": ["Every transition is moved up by 1.45 eV, which makes the least direct gap 2.80 eV, as in HSE06. That is also its band gap.", "The transition across r²SCAN's least direct gap, at Γ, is forbidden or nearly so: its Kane energy 2|p|²/m is under 0.01 eV. No transition at that point up to 3.0 eV higher has a mean Kane energy of 1 eV.", "Direct absorption that is under 1 per μm, but can still matter in a thick piece, begins at the least direct gap of 2.80 eV.", "Some polarisation reaches 1 per μm at 3.71 eV, and at 3.81 eV all of them do, a spread of 0.10 eV. By axis, it is first reached at 3.79 eV along a, 3.71 eV along b and 3.81 eV along c.", "Up to 10 eV, the mean ε₂, smoothed by 0.1 eV, has a peak of 1.3 at 7.7 eV.", "Sunlight (AM1.5G) offers 3.1 mA/cm² above the band gap of 2.80 eV, of which a film 500 nm thick on a mirror, with no reflection at its front, absorbs 0.5. With only the radiative loss of a perfect absorber with that gap, a film's efficiency would be 1.1%. That is as uncertain as the absorption near the edge.", "The shift exceeds the gap that it corrects, so the strength of the absorption near the edge is uncertain.", "Spin–orbit coupling, which is left out, narrows the least direct gap by 0.10 eV, and may move the onsets by as much. The Abbe number would be lower, with the edge so near to blue light."]}, "run_times": {"this_property": ["HSE06 single point with band energies (32 atoms, 54 k-points, bands at 7 k-points): 1.7 min on 32 vCPUs (Intel Xeon).", "r²SCAN single point with independent-particle optics (32 atoms, 36 k-points, 18-point k-mesh for the optics, 265 bands, k·p interpolation between the k-points): 3.4 min on 4 vCPUs (Intel Xeon).", "r²SCAN single point with independent-particle optics (32 atoms, 36 k-points, 1 k-point for the optics, 41 empty bands): 59 s on 4 vCPUs (Intel Xeon).", "Together these used 72 vCPU-minutes."]}}